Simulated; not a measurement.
{"formula": "Ti6Mn5Au", "space_group": "Immm", "property": "Mössbauer parameters", "of": {"nucleus": "197Au"}, "method": {"name": "r²SCAN", "program": "dft", "known_error": "Those of linear gold(I) were 11 to 38% too small, and those of square-planar gold(III) up to 1.9 mm/s off, most of all where the measured one is near zero. These runs use the DFT code's usual PAW data, as the ground state did."}, "notes": ["The hyperfine field rests on the calculated magnetic order, leaves out its orbital and dipolar parts, which can be as large, and isn't given as a value. It has hardly been tested at this nucleus, and may be several times off.", "Spin–orbit coupling is left out, which can move the gradients at and beside Au. In our tests it moved some heavy elements' by next to nothing, and Bi's in Bi₂Se₃ by over half.", "The gradients are those of the magnetic state, whose order, uneven filling of the orbitals or slight distortion can give a site a gradient or an asymmetry that the structure's symmetry forbids.", "The line was fitted to shifts from −1.47 to +2.45 mm/s, so one outside that range may be further off.", "The remaining notes are on the crystal's structure and ground state.", "r²SCAN can give a metal moments that are too large, or that the real one lacks, and can choose the wrong order.", "r²SCAN's large moments on Mn made several metals' volumes over 5% too large in our tests."], "structure": {"cell": {"a": 4.363, "b": 6.29, "c": 13.145}, "sites": [["Ti", "4g", 0, 0.23, 0], ["Ti", "8l", 0, 0.2577, 0.33], ["Mn", "2b", 0, 0.5, 0.5], ["Mn", "4i", 0, 0, 0.1684], ["Mn", "4j", 0.5, 0, 0.3303], ["Au", "2c", 0.5, 0.5, 0]], "relaxed_in": "r²SCAN", "starting_structure": "a guess, made by putting other elements into another crystal's structure, and relaxing or resizing it with learned potentials"}, "values": {"sites": {"Au": {"isomer_shift_mm_per_s": null, "quadrupole_splitting_mm_per_s": 0.17, "Vzz_1e21_V_per_m2": 1.59, "asymmetry": 0.18, "Vzz_axis": "along b", "contact_hyperfine_field_T": null}}}, "ground_state": {"method": "r²SCAN", "program": "dft", "energy_above_hull_meV_per_atom": null, "magnetic_order": "ferrimagnetic"}, "notes_on_the_results": {"notes": ["The parameters are for atoms at rest. Velocities are for the γ ray of 77.3 keV. The splitting has the sign of eQVzz, for the ground level's tabulated quadrupole moment Q of +547 mb (Stone, IAEA, INDC(NDS)-0833, 2021).", "At Au the isomer shift comes out as +5.91 mm/s.", "At Au the calculation gives a contact hyperfine field of +113.3 T, counted as positive along the crystal's net spin moment.", "By Löwdin's projections in the DFT code, Au's d orbitals hold 9.50 electrons, and dxy + dx²−y² − (dxz + dyz)/2 − dz² is +0.01, with z along the axis of Vzz. These counts move charge from anions to cations, so they compare only between sites with like neighbours, and to about 0.03 electron. A positive imbalance makes Vzz more positive, but uneven p orbitals, which aren't counted, often outweigh it.", "The isomer shift is against a source in Pt, from the density at the nucleus by a straight line that is fitted to the measured shifts of 12 sites. It misses those by nearly a fifth of their range, so the shift isn't given as a value.", "The remaining notes are on the crystal's structure and ground state.", "We don't give the energy above the hull, which is in doubt."]}, "run_times": {"this_property": ["r²SCAN single point with electric field gradients (12 atoms, 1,080 k-points, spin-polarised): 98 s on 16 vCPUs (Intel Xeon).", "r²SCAN single point with electric field gradients on a coarser k-mesh as a check (12 atoms, 480 k-points, spin-polarised): 97 s on 4 vCPUs (Intel Xeon).", "r²SCAN single point (12 atoms, 480 k-points, spin-polarised): 69 s on 16 vCPUs (AMD EPYC).", "Together these used 51 vCPU-minutes."]}}